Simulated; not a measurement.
{"material": "amorphous Al₄₁Hf₂₀Te₃₉ oxide", "family": "optical oxide films and glasses", "design": {"base": "Al", "second": "Te", "second_percent": 39, "third": "Hf", "third_percent": 20, "fourth": null, "fourth_percent": 0}, "nominal_atomic_percent": {"Al": 14.67, "Hf": 7.16, "O": 64.22, "Te": 13.95}, "method": "One cell of this glass, which learned potentials quenched from the melt and DFT then relaxed. One cell's values scatter about the glass's. Springs kept the hot anions from pairing. So fast a quench leaves more disorder than a real glass has, and the composition may really crystallise or unmix. VASP then calculated the cells in r²SCAN+rVV10 at one k-point, without spin. A cell counts as relaxed if no force is over 0.15 eV/Å. A learned potential proposes how the ions follow a strain or a field, and directions in which it slides are pinned. That can leave one cell's modulus a fifth too high. The moduli are Voigt's averages, an upper bound. Neighbours are counted within 1.32 times the cation's usual distance to its three nearest anions, and their means are over the cations. The mean bond length averages each kind of bond's median. The formation energy is from the elements' crystals and molecules, whose runs had their own cutoff and k-meshes, with no correction. The electrons' responses are plain r²SCAN's. The spectrum is of independent electrons on a finer mesh, with the empty bands raised by HSE06's shift. Tauc's line is fitted where α is 30,000 to 200,000 per cm, and no gap is given where it ends well below the cells' lowest transitions. The index is at 633 nm, from ε∞ in a finite field, with that spectrum's dispersion.", "check_against_measurements": {"summary": "Against measurements on dense films and bulk glasses of oxides and oxynitrides, this method's mean error, and its root-mean-square error in a change, were: density 1% low and 5% (45 cases); Young's modulus 18% low and 21% (29 cases); index 1% high and 3% (34 cases); dielectric constant κ 3% low and 37% (76 cases); Tauc gap 13% low and 23% (31 cases, and 1 with no value). Over amorphous materials of all sorts, they were 1% high and 2% for 50 bond lengths, and 1% high and 13% for 53 coordination numbers. No formation energy or thermal conductivity was compared.", "properties": {"density": {"bar": "met", "least_change_taken_as_resolved": "12%"}, "Young's modulus": {"bar": "missed, with an error in a change of 21% (23% among films), against a bar of 11% and 64% for predicting no change", "least_change_taken_as_resolved": "26%"}, "refractive index": {"bar": "missed, with an error in a change of 4.1% among films, against a bar of 3.5% and 19% for predicting no change", "least_change_taken_as_resolved": "7%"}, "dielectric constant κ": {"bar": "missed, with an error in a change of 37% (45% among films), against a bar of 15% and 90% for predicting no change", "least_change_taken_as_resolved": "57%"}, "Tauc gap": {"bar": "missed, with an error in a change of 23%, against a bar of 9% and 39% for predicting no change", "least_change_taken_as_resolved": "26%"}, "mean bond length": {"bar": "missed, with an error in a change of 2.7% among films, against a bar of 2% and 22% for predicting no change", "least_change_taken_as_resolved": "4%"}, "mean coordination number": {"bar": "missed, with an error in a change of 13% (15% among films), against a bar of 10% and 69% for predicting no change", "least_change_taken_as_resolved": "17%"}}}, "atoms_in_the_cell": {"Al": 14, "Hf": 7, "O": 63, "Te": 14}, "density_g_per_cm3": 5.572, "youngs_modulus_gpa": 89.264, "mean_coordination": 4.829, "mean_bond_length_angstrom": 1.942, "formation_energy_ev_per_atom": -2.412, "static_dielectric_constant": 13.908, "refractive_index": 1.977, "tauc_gap_ev": 4.105, "bulk_modulus_gpa": 58.864, "shear_modulus_gpa": 35.784, "electronic_dielectric_constant": 3.757, "hse06_gap_between_levels_at_gamma_ev": 3.964, "failures": [], "structure_from_the_learned_potential": {"cubic_cell_side_angstrom": 10.949, "positions_angstrom": {"Al": [[5.646, 2.477, 5.041], [7.122, 0.171, 6.203], [2.135, 6.544, 0.049], [4.498, 3.439, 10.524], [5.455, 6.876, 3.262], [1.744, 3.86, 1.73], [6.72, 1.656, 0.931], [8.801, 5.362, 8.968], [6.492, 1.294, 8.754], [0.074, 7.85, 9.401], [0.346, 0.007, 8.456], [4.856, 4.156, 2.192], [7.151, 0.276, 3.053], [3.077, 2.494, 4.113]], "Hf": [[8.319, 8.427, 4.046], [6.001, 4.107, 7.841], [2.238, 6.31, 3.606], [2.605, 5.819, 7.487], [7.887, 5.287, 5.452], [10.045, 1.51, 2.239], [10.039, 10.947, 5.052]], "O": [[9.974, 0.339, 0.613], [9.843, 3.996, 8.834], [0.398, 0.11, 3.234], [6.418, 3.913, 5.76], [6.521, 0.987, 4.579], [4.346, 4.957, 7.35], [6.215, 5.405, 1.803], [5.651, 7.976, 1.842], [5.762, 1.455, 6.948], [9.582, 0.743, 8.908], [0.733, 7.54, 10.921], [8.027, 5.187, 10.559], [7.543, 5.377, 7.691], [1.473, 2.093, 4.947], [9.966, 1.978, 4.257], [5.951, 9.028, 10.284], [1.899, 10.205, 1.186], [5.3, 5.034, 9.969], [3.428, 7.792, 7.482], [8.052, 1.801, 2.101], [3.962, 2.163, 5.598], [8.78, 10.582, 3.275], [1.982, 8.324, 3.166], [10.842, 3.526, 2.458], [8.741, 4.892, 3.659], [4.807, 0.113, 8.84], [8.882, 7.124, 5.819], [6.906, 6.807, 4.279], [4.824, 3.102, 3.585], [3.68, 7.474, 0.129], [5.855, 9.758, 6.109], [7.661, 2.633, 8.11], [3.109, 1.105, 2.979], [2.249, 5.609, 9.522], [5.472, 2.678, 9.195], [10.521, 9.552, 9.418], [3.449, 10.52, 6.248], [0.138, 6.157, 3.545], [0.067, 10.62, 6.714], [5.682, 3.022, 0.881], [8.38, 9.678, 5.765], [1.253, 2.117, 1.191], [1.066, 1.591, 8.754], [4.409, 7.931, 4.385], [7.135, 10.579, 8.094], [1.96, 10.046, 8.4], [2.169, 3.98, 3.498], [3.098, 2.876, 9.615], [1.694, 5.613, 1.496], [8.62, 1.112, 6.197], [9.52, 6.967, 8.91], [9.256, 3.99, 6.125], [10.424, 8.935, 4.286], [0.88, 7.541, 7.839], [2.132, 6.072, 5.522], [6.591, 9.507, 3.677], [4.143, 5.712, 3.066], [7.204, 7.994, 7.926], [6.014, 0.238, 1.7], [3.445, 3.768, 1.103], [7.357, 1.076, 10.343], [1.505, 4.032, 7.551], [8.909, 7.46, 2.374]], "Te": [[4.806, 9.764, 4.497], [9.453, 2.568, 7.463], [8.858, 10.563, 10.23], [2.764, 0.925, 1.157], [8.956, 8.335, 7.302], [1.983, 8.891, 6.895], [5.615, 9.262, 8.264], [6.459, 6.134, 0.059], [0.457, 9.242, 2.496], [3.748, 1.136, 7.328], [9.758, 5.726, 2.287], [0.273, 3.479, 4.533], [4.604, 9.02, 0.706], [1.306, 3.408, 9.332]]}}, "structure_relaxed_by_dft": {"cubic_cell_side_angstrom": 10.963, "positions_angstrom": {"Al": [[5.654, 2.477, 5.045], [7.103, 0.152, 6.203], [2.133, 6.553, 0.039], [4.504, 3.442, 10.533], [5.488, 6.846, 3.223], [1.755, 3.867, 1.747], [6.747, 1.661, 0.929], [8.815, 5.368, 8.959], [6.492, 1.284, 8.769], [0.066, 7.87, 9.409], [0.353, 0.018, 8.469], [4.879, 4.139, 2.186], [7.156, 0.277, 3.055], [3.081, 2.503, 4.139]], "Hf": [[8.324, 8.44, 4.053], [6.012, 4.105, 7.845], [2.278, 6.336, 3.611], [2.613, 5.829, 7.489], [7.888, 5.302, 5.461], [10.084, 1.535, 2.242], [10.036, 0.004, 5.07]], "O": [[9.985, 0.379, 0.603], [9.857, 4.002, 8.788], [0.373, 0.099, 3.242], [6.427, 3.913, 5.762], [6.502, 0.972, 4.58], [4.357, 4.968, 7.361], [6.231, 5.42, 1.797], [5.652, 7.978, 1.822], [5.765, 1.448, 6.949], [9.586, 0.738, 8.907], [0.7, 7.506, 10.929], [8.031, 5.144, 10.544], [7.549, 5.386, 7.692], [1.477, 2.114, 4.991], [10.004, 1.987, 4.261], [5.943, 9.032, 10.295], [1.891, 10.233, 1.241], [5.32, 5.041, 9.995], [3.405, 7.811, 7.449], [8.076, 1.792, 2.111], [3.97, 2.211, 5.633], [8.77, 10.57, 3.308], [1.987, 8.366, 3.213], [10.866, 3.557, 2.472], [8.801, 4.937, 3.689], [4.826, 0.119, 8.853], [8.881, 7.139, 5.857], [6.924, 6.807, 4.27], [4.836, 3.095, 3.587], [3.661, 7.508, 0.131], [5.828, 9.748, 6.101], [7.671, 2.63, 8.116], [3.102, 1.113, 3.007], [2.274, 5.626, 9.523], [5.466, 2.678, 9.192], [10.555, 9.584, 9.461], [3.444, 10.576, 6.248], [0.176, 6.197, 3.516], [0.049, 10.638, 6.73], [5.714, 3.038, 0.87], [8.364, 9.682, 5.782], [1.261, 2.104, 1.235], [1.061, 1.604, 8.784], [4.428, 7.891, 4.362], [7.131, 10.578, 8.092], [1.962, 10.05, 8.403], [2.167, 3.982, 3.519], [3.091, 2.89, 9.635], [1.75, 5.62, 1.499], [8.596, 1.114, 6.183], [9.522, 6.986, 8.901], [9.241, 3.97, 6.117], [10.427, 8.954, 4.308], [0.872, 7.575, 7.84], [2.139, 6.06, 5.518], [6.579, 9.508, 3.673], [4.166, 5.686, 3.055], [7.188, 8.004, 7.938], [6.025, 0.253, 1.701], [3.457, 3.732, 1.115], [7.372, 1.069, 10.35], [1.517, 4.036, 7.562], [8.939, 7.466, 2.394]], "Te": [[4.81, 9.722, 4.484], [9.445, 2.572, 7.443], [8.894, 10.589, 10.244], [2.769, 0.922, 1.195], [8.932, 8.357, 7.326], [1.967, 8.915, 6.893], [5.612, 9.28, 8.29], [6.499, 6.118, 0.048], [0.454, 9.245, 2.533], [3.76, 1.148, 7.329], [9.796, 5.746, 2.299], [0.288, 3.493, 4.558], [4.605, 9.029, 0.702], [1.313, 3.415, 9.334]]}}, "run_times": ["melt and quench on the learned potential PET-MAD-S 1.6 (with VASP's single points, to correct its pressure), 6 runs (98 to 103 atoms): 7,866 to 8,951 s each on 4 vCPUs (AMD EPYC).", "r²SCAN+rVV10 relaxation in VASP, 6 runs (98 to 103 atoms): 438 to 699 s each on 16 vCPUs (AMD EPYC).", "r²SCAN response to a field in VASP, 4 runs (98 to 103 atoms): 1,277 to 3,843 s each on 16 vCPUs (AMD EPYC).", "r²SCAN+rVV10 force constants in VASP, 4 runs (98 to 103 atoms): 523 to 753 s each on 16 vCPUs (AMD EPYC).", "r²SCAN+rVV10 elastic constants in VASP, 6 runs (98 to 103 atoms): 834 to 1,825 s each on 16 vCPUs (AMD EPYC).", "HSE06 levels in VASP, 4 runs (98 to 103 atoms): 174 to 244 s each on 16 vCPUs (AMD EPYC).", "r²SCAN optical spectrum in VASP, 4 runs (98 to 103 atoms): 506 to 830 s each on 16 vCPUs (AMD EPYC).", "r²SCAN response to a field in VASP (again, by damped steps, as the Born charges had missed their sum rule) (103 atoms): 2,700 s on 16 vCPUs (AMD EPYC).", "r²SCAN response to a field in VASP (again, by damped steps, as the Born charges had missed their sum rule), with no result: 2,657 s on 16 vCPUs (AMD EPYC)."]}